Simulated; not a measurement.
{"formula": "Cu2HgGeSe3S", "space_group": "Cm", "property": "electronic permittivity and Born charges", "method": {"name": "HSE06 perturbation theory, with the ions held, on the structure from r²SCAN", "program": "dft", "known_error": "In our tests of HSE06 on 19 crystals without moments, the electronic permittivity was typically 2% from the measured one, and at worst 35% too low."}, "notes": ["HSE06, or a U, can also open a gap in a crystal that is really a metal, and an insulator's response then doesn't apply to it.", "The structure's stability wasn't tested in HSE06.", "The remaining notes are on the crystal's structure and ground state.", "The ground state's two gaps alone don't show whether spin–orbit coupling has inverted the bands.", "r²SCAN puts Cu's and Ag's filled d levels too high, so such a compound's gap is typically 0.6 to 1.1 eV too narrow, and can close."], "caution": "Some of these results are doubtful; see the notes after them.", "values": {"electronic_permittivity": null, "refractive_index": null, "principal_refractive_indices": null, "birefringence": null, "reflectance_below_the_gap": null, "electronic_polarisability_Å3_per_formula_unit": null, "electronic_permittivity_tensor": null, "born_charges_e": null}, "structure": {"cell": {"a": 8.075, "b": 8.102, "c": 6.767, "beta": 126.16}, "sites": [["Cu", "4b", 0, 0.2353, 0], ["Hg", "2a", 0.4936, 0, 0.4832], ["Ge", "2a", 0.9997, 0, 0.481], ["Se", "2a", 0.631, 0, 0.2065], ["Se", "4b", 0.1321, 0.2291, 0.7593], ["S", "2a", 0.0923, 0, 0.2219]], "relaxed_in": "r²SCAN", "starting_structure": "a calculated one from the Open Quantum Materials Database"}, "ground_state": {"method": "r²SCAN", "program": "dft", "energy_above_hull_meV_per_atom": 11, "magnetic_order": "none"}, "notes_on_the_results": {"notes": ["The numbers that follow are only as calculated, and are too unsure to count as results. The response to a field didn't converge with the k-points of our usual mesh, and no finer one was run.", "Electronic permittivity ε∞, with the ions held: 8.83 along b, and from 8.52 to 8.84 in the plane of a and c, with a mean of 8.73. Well below the gap and above the vibrations, the mean gives a refractive index of 2.954, and the birefringence is 0.055.", "Born charges in e, as means over directions: Cu +1.00, Hg +2.88 (principal values +2.31, +3.14 and +3.20), Ge +2.73, Se1 −1.86 (principal values −2.68, −1.63 and −1.26), Se2 −1.80 (principal values −2.69, −1.64 and −1.08), S −2.15 (principal values −3.23, −1.89 and −1.34).", "The crystal has no gap in r²SCAN, and a separate run found one of 0.62 eV in HSE06. Band gap in HSE06, with spin–orbit coupling: 0.58 eV, against 0.62 eV without it.", "Where the gap without exact exchange is narrow or closed, as it is here, HSE06's electronic permittivity can be far off."]}, "run_times": {"this_property": ["HSE06 single point (8 atoms, 48 k-points): 22 s on 16 vCPUs (AMD EPYC).", "HSE06 DFPT permittivity and Born charges with their ground state (8 atoms, 48 k-points): 20 min on 16 vCPUs (AMD EPYC).", "Together these used 5.5 vCPU-hours."]}}